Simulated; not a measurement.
{"formula": "CaLa2TiO6", "space_group": "P2_1/c", "property": "refractive index and optical absorption", "method": {"name": "r²SCAN by independent particles, moved to HSE06's gap, without excitons, local fields, phonons or spin–orbit coupling", "program": "dft", "known_error": "In our tests on 54 crystals with direct gaps over 1.2 eV, it missed the refractive index measured below the gap by 3% on average, while Abbe numbers were about a quarter too high, and absorption near the edge was often only half the measured."}, "notes": ["r²SCAN misplaces the f levels of La, so the transitions from or to them are unreliable.", "The onsets share the error of HSE06's gap. In our tests on 35 oxides of early transition metals to which it gave over 4 eV, HSE06's gap was always wider than the measured one, mostly an edge of absorption, by 1.0 eV on average.", "The remaining notes are on the crystal's structure and ground state.", "In a wide-gap oxide of Ti, V, Nb, Ta, Mo or W, the gap in r²SCAN is typically 0 to 15% below the measured edge of absorption, by our tests."], "values": {"refractive_index_at_long_wavelengths": 2.08, "electronic_permittivity": 4.33, "refractive_index_at_589_nm": 2.13, "refractive_index_at_589_nm_by_polarisation": {"at 47° from c": 2.1, "along b": 2.13, "at 13° from a": 2.15}, "birefringence_at_long_wavelengths": 0.041, "birefringence_at_589_nm": 0.044, "abbe_number": 33, "onset_of_direct_absorption_at_1_per_μm_eV": 5.09, "onset_above_band_gap_eV": 0.11, "onset_of_direct_absorption_at_10_per_μm_eV": 5.24, "direct_absorption_at_589_nm_per_μm": 0, "efficiency_of_an_ideal_solar_cell_0.5_μm_thick_by_direct_absorption_percent": 0.0}, "structure": {"cell": {"a": 5.677, "b": 5.876, "c": 9.906, "beta": 124.73}, "sites": [["Ca", "2a", 0, 0, 0], ["La", "4e", 0.2616, 0.0514, 0.7481], ["Ti", "2d", 0.5, 0, 0.5], ["O", "4e", 0.164, 0.0421, 0.2707], ["O", "4e", 0.2713, 0.6818, 0.0517], ["O", "4e", 0.3837, 0.2202, 0.0619]], "relaxed_in": "r²SCAN", "starting_structure": "a calculated one from the Alexandria database"}, "ground_state": {"method": "r²SCAN", "program": "dft", "energy_above_hull_meV_per_atom": 6, "magnetic_order": "none"}, "notes_on_the_results": {"notes": ["Every transition is moved up by 1.25 eV, which makes the least direct gap 5.03 eV, as in HSE06. The band gap in HSE06 is 4.98 eV, and without phonons nothing is absorbed between the two.", "The transition across r²SCAN's least direct gap, at Γ, is weak: its Kane energy 2|p|²/m is 0.45 eV, as a mean over polarisations. That is summed over the 2 transitions within about 0.03 eV of the lowest. The first transition at that point whose mean Kane energy is 1 eV or more lies 1.77 eV higher.", "Some polarisation reaches 1 per μm at 5.05 eV, and at 5.15 eV all of them do, a spread of 0.10 eV. The first polarisation lies along b and the last at 7° from a, 90° apart.", "Up to 12 eV, the mean ε₂, smoothed by 0.1 eV, has peaks of 4.2 at 5.8 eV and 6.6 at 9.2 eV."]}, "run_times": {"this_property": ["HSE06 single point with band energies (20 atoms, 24 k-points, bands at 7 k-points): 31 s on 16 vCPUs (AMD EPYC).", "r²SCAN single point with independent-particle optics, 2 runs (20 atoms, 72 k-points): 46 s (1 k-point for the optics, 103 empty bands) and 15 min (127 empty bands, k·p interpolation between the k-points) on 4 vCPUs (AMD EPYC).", "Together these used 71 vCPU-minutes."]}}